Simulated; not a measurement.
{"property": "core-level binding energies and their shifts (XPS)", "surface": "bare Cu(111)", "species": "GeH2 (germylene), adsorbed whole. Its Ge is bonded to 3 Cu of the surface; 2 of its H are each bonded to 1 Cu of the surface.", "structure_from": "r²SCAN+rVV10 in our DFT code relaxed it, after a search with a learned potential. It's the lowest structure found in which the adsorbate stays whole, but the search also met a lower product of a reaction. In that functional it lies at -2.75 eV from the clean slab and the free adsorbate.", "series": ["Core levels after adsorption of GeH2 on the metals, nitrides and oxides that meet in selective deposition, changing the surface"], "slab": "The slab was cut from the bulk crystal, with 4 atomic layers. The lowest 2 are held at the bulk's places. Here its cell has 64 Cu, Ge and 2 H in all, on 0.88 nm², which makes 1.14 of the added species per nm².", "definition": "A binding energy is the energy that takes one electron out of that atom's core shell, with the other electrons relaxed and the nuclei held, as in the main line of an X-ray photoelectron spectrum (XPS). It counts from the Fermi level. For a shift from a gas, the clean face's work function is added. A shift is this line less the other, so that a positive one is a higher binding energy. Its initial-state part is the change in the depth of the shell's Kohn–Sham level without a hole, and its final-state part is the rest, which is negative where the hole is better screened. Satellites, multiplets and vibrations are left out.", "method": "Plane-wave PAW DFT in VASP 6.6.1, in r²SCAN, RPBE and PBEsol, all on that one structure, with a cutoff of 450 eV, real-space projectors, Gaussian smearing of 0.15 eV, a shifted 4×4 mesh, and the Coulomb kernel cut off across the vacuum. The PAW files are Cu, Ge_d and H. Each energy is the difference of two self-consistent total energies, with and without the hole (ΔSCF). The hole is spherical and has no spin, and the rest of the core is frozen. The runs have no spin. The electron goes to the Fermi level. Our own classical correction, for a charge and its mirror image with the calculated dipole, takes out the repulsion of the hole's periodic images. Ge's 3d shell is in the valence, so a hole in its 3p shell stands in for one in 3d. Charges are Bader's, from critic2, and count the hole's own. They're only a rough guide to a shift, since a hole makes its atom's basin swell, and the border between two atoms of one element moves easily. So a species' gain of Bader electrons overstates what the hole draws from the slab, most of all where its atom is bonded to the surface. A bond here is a distance within about 0.4 Å of the sum of two covalent radii.", "scale": "The calculation gives only differences, so each functional is made to match one measured line of each element, which no shift depends on: Ge 3d5/2 at 36.85 eV in GeH4 gas (our estimate from the unresolved doublet's 36.9 eV in Perry and Jolly, 1973, on a later calibration); Cu 2p3/2 at 932.7 eV from the Fermi level in copper (as given by the X-Ray Data Booklet).", "known_errors": "Our lab check was on faces of metals, clean and with atoms or small molecules. r²SCAN missed 19 measured shifts of the substrate's own top atoms by 0.07 eV on average, or 20% of their mean size (RPBE by 0.06 eV and PBEsol by 0.06 eV), and by 0.1 at most, and had the right sign in 15 of the 15 of 0.2 eV or more. It missed 34 binding energies by 0.20 eV on average, or 0.05% (RPBE by 0.26 eV and PBEsol by 0.27 eV), and by 0.7 at most. In a change of those from one species or surface to another it missed by 0.29 eV, or 23% of the changes' mean size. That met our own marks. It had no case like this one, with such a species on this sort of substrate, so these values' errors may be larger. On the molecules by which we chose the PAW files, r²SCAN's shifts differed on average from those of all-electron PySCF, whose whole core relaxes, by 0.04 eV for Ge (1%; 5 molecules; 0.10 eV in the final-state part alone) and 0.09 eV for Cu (16%; 3 molecules; 0.10 eV in the final-state part alone). In tests on Al, Cu or Ru, a line moved by 0.02 eV on average and 0.07 at most with the holes twice as far apart, at the same coverage (6 holes, in PBEsol); by 0.01 eV on average and 0.02 at most with a finer k-mesh (6 holes, in PBEsol); by 0.04 eV on average and 0.14 at most with a cutoff of 600 eV and exact projectors (6 holes, in r²SCAN). At the top of a tall species the holes' distance moved one by 0.11 eV. No thicker slab of a metal was tested. No shift of a surface species from a free molecule was checked against measurements, and such a one also has the error of the face's vacuum level. The lines are for this coverage, and include the field of the species in the other cells. In three PBEsol tests outside metals, a quarter of the coverage moved a line by 0.14 to 0.37 eV, or 14 to 27% of the species' change to the vacuum level. A line also depends on its structure: bonds 0.02 Å shorter moved one molecule's Hf 4f by 0.22 eV.", "substrate": {"about": "Its own lines are of a hole in a supercell of 64 atoms of the bulk crystal, at the slab's calculated lattice. The scales' crystals have lattices of their own, so even a pure metal's line can differ a little from the one that sets its scale.", "binding_energy_eV": {"Cu 2p3/2": {"r²SCAN": 932.8, "RPBE": 932.81, "PBEsol": 932.81}}, "clean_face's_work_function_eV": {"r²SCAN": 4.85, "RPBE": 4.61, "PBEsol": 4.92}, "work_function_with_the_species_in_r²SCAN_eV": 4.81}, "lines": [{"line": "Ge 3d5/2", "atom": "Ge1", "which_is": "Ge in GeH2, bonded to 2 H, and to 3 Cu of the surface", "atoms_like_it_with_itself": 1, "bond_lengths_ang": {"H": [1.73, 1.73], "surface Cu": [2.41, 2.55, 2.55]}, "height_over_the_clean_face's_outermost_heavy_atom_ang": 2.0, "binding_energy_eV": {"r²SCAN": 28.54, "RPBE": 28.71, "PBEsol": 28.71}, "shifts": [{"from": "free GeH2's Ge bonded to 2 H", "eV": {"r²SCAN": -4.15, "RPBE": -4.21, "PBEsol": -3.97}, "initial-state_part_in_r²SCAN_eV": 0.06, "final-state_part_in_r²SCAN_eV": -4.21}], "in_r²SCAN": {"bader_charge_without_and_with_the_hole_e": [0.46, 0.26], "species'_gain_of_bader_electrons_with_the_hole": 1.02, "correction_for_the_hole's_images_already_included_eV": 0.0}}, {"line": "Cu 2p3/2", "atom": "Cu2", "which_is": "surface Cu bonded to H and 9 Cu, and to Ge of the species", "atoms_like_it_with_itself": 2, "bond_lengths_ang": {"H": [1.66], "Cu": "2.49 to 2.62", "species Ge": [2.55]}, "height_over_the_clean_face's_outermost_heavy_atom_ang": 0.1, "binding_energy_eV": {"r²SCAN": 932.94, "RPBE": 932.96, "PBEsol": 932.97}, "shifts": [{"from": "the substrate's own line", "eV": {"r²SCAN": 0.14, "RPBE": 0.15, "PBEsol": 0.16}, "initial-state_part_in_r²SCAN_eV": 0.23, "final-state_part_in_r²SCAN_eV": -0.09}], "in_r²SCAN": {"bader_charge_without_and_with_the_hole_e": [0.03, 0.54], "correction_for_the_hole's_images_already_included_eV": 0.0}}, {"line": "Cu 2p3/2", "atom": "Cu3", "which_is": "surface Cu bonded to 9 Cu, and to Ge of the species", "atoms_like_it_with_itself": 1, "bond_lengths_ang": {"Cu": "2.48 to 2.62", "species Ge": [2.41]}, "height_over_the_clean_face's_outermost_heavy_atom_ang": 0.0, "binding_energy_eV": {"r²SCAN": 932.86, "RPBE": 932.88, "PBEsol": 932.88}, "shifts": [{"from": "the substrate's own line", "eV": {"r²SCAN": 0.06, "RPBE": 0.07, "PBEsol": 0.07}, "initial-state_part_in_r²SCAN_eV": 0.12, "final-state_part_in_r²SCAN_eV": -0.06}], "in_r²SCAN": {"bader_charge_without_and_with_the_hole_e": [-0.09, 0.41], "correction_for_the_hole's_images_already_included_eV": 0.0}}], "agreement_of_the_functionals": {"shifts_whose_sign_they_agree_on": 2, "shifts_whose_sign_they_disagree_on": 0, "other_shifts_within_0.1_eV_of_zero_in_one_or_more": 1, "their_mean_span": "0.09 eV, or 6% of the shifts' mean size"}, "clean_face's_top_atoms'_binding_energies_in_r²SCAN_eV": ["Cu bonded to 9 Cu, 0.0 Å deep: 932.48", "Cu bonded to 12 Cu, 2.0 Å deep: 932.77"], "structure": {"about": "In Å, with z along the outward normal. The atoms with lines are numbered, and the rest of the species and the slab's nearest atoms follow.", "cell_ang": [[10.07, 0.0, 0.0], [-5.035, 8.721, 0.0], [0.0, 0.0, 19.0]], "atoms": ["Ge1 0.00 0.00 0.00", "Cu2 1.31 -0.96 -1.96", "Cu3 0.00 1.31 -2.02", "H -1.25 -1.14 -0.32", "H 1.22 -1.18 -0.32", "Cu -1.32 -0.95 -1.97", "Cu -1.26 3.45 -2.04", "Cu -1.25 1.97 -4.07", "Cu 1.26 3.45 -2.03", "Cu 3.80 -0.92 -2.04", "Cu 2.53 -3.12 -2.04", "Cu 1.27 1.98 -4.07", "Cu 0.01 -0.21 -4.01", "Cu 2.51 -0.21 -4.05", "Cu 2.52 1.28 -2.04", "Cu 1.27 -2.37 -4.06", "Cu -2.53 1.28 -2.04", "Cu 0.00 -3.13 -2.04", "Cu 2.50 5.60 -2.03", "Cu 6.27 -0.92 -2.04", "Cu 0.01 4.15 -4.06", "Cu 3.79 -2.38 -4.06", "Cu 7.57 -0.21 -4.05"]}, "run_times": ["the ground state of a slab in VASP, in PBEsol and then RPBE and then r²SCAN (67 atoms): 1,562 s on 16 vCPUs (Intel Xeon).", "a core hole of a slab in VASP, in PBEsol and then RPBE and then r²SCAN, 3 runs (67 atoms): 1,329 to 1,974 s each on 16 vCPUs (AMD EPYC, Intel Xeon)."]}